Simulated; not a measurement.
{"formula": "Y6ScTe8", "space_group": "Fm-3m", "property": "orbital make-up of the electronic states", "method": {"name": "r²SCAN+rVV10, with Löwdin's projections of the states", "program": "our DFT code", "known_error": "In our tests on 61 crystals, our DFT code and VASP agreed within 0.05 eV on a centre and 1 point on a share nine times in ten, but another choice of orbitals often changes a share by 10 to 60% of itself, and typically moves a centre by 0.1 eV, or by 0.3 for an early metal's d and 0.7 for a metal's p."}, "notes": ["Our DFT code projects the states on free atoms' orbitals, made orthogonal by Löwdin's method, and our own script averages over energy, so counts and shares are approximate.", "A shell's centre is the mean energy of the middle 80% of its filled states, over all its element's atoms, and its marks are the means around their 10% and 90% points. Its count includes its share of the bonds, so a formally empty shell has one too.", "Energies are from the Fermi level, and states are counted down to −17 eV. A shell may have gaps between its marks, so its centre is a mean and needn't be a level. Weight in a distant band can pull a mark far out, and the centre too.", "Densities of states are of both spins, and are converged to about 5%, except beside narrow peaks and in dips. Those at the Fermi level are averaged over about 0.1 eV, so beside a steep edge they take in its tail.", "The rest of the states lies in shells that aren't named, such as most elements' outer s, or in no orbital, as between the atoms. Most metals' empty p shells aren't projected on, so their neighbours' counts and shares take in part of that weight.", "The d shells of Y and Sc are wide enough to take in part of the neighbours' states, so their weight in the filled states and at the Fermi level can be too high.", "These states are calculated without spin–orbit coupling, which would split Te 5p."], "caution": "The crystal's structure or ground state is in some doubt; see the notes after the results.", "structure": {"cell": {"a": 12.2}, "sites": [["Y", "24d", 0, 0.25, 0.25], ["Sc", "4a", 0, 0, 0], ["Te", "8c", 0.25, 0.25, 0.25], ["Te", "24e", 0.2476, 0, 0]], "relaxed_in": "r²SCAN+rVV10", "starting_structure": "a calculated one from the Alexandria database"}, "values": {"filled_shells": {"Y 4d": {"electrons_per_atom": 2.2, "centre_eV": null, "lower_mark_eV": null, "upper_mark_eV": -0.3}, "Sc 3d": {"electrons_per_atom": 1.8, "centre_eV": -2.71, "lower_mark_eV": -6.9, "upper_mark_eV": -0.1}, "Te 5s": {"electrons_per_atom": 1.7, "centre_eV": -12.59, "lower_mark_eV": -13.2, "upper_mark_eV": -12.1}, "Te 5p": {"electrons_per_atom": 4.6, "centre_eV": -4.25, "lower_mark_eV": -5.6, "upper_mark_eV": -3.0}}, "states_at_the_fermi_level_per_eV_per_atom": 0.46, "mean_states_per_eV_per_atom_in_ranges_from_the_fermi_level": {"−1.5 to 0 eV": 0.22, "−0.3 to 0 eV": 0.41, "0 to 0.3 eV": 0.61, "0 to 1.5 eV": 0.91}, "shares_at_the_fermi_level_percent": {"Y 4d": 60, "Sc 3d": 25, "Te 5p": 8, "Te 5s": 1, "the rest": 7}, "states_at_the_fermi_level_per_eV_per_atom_of_its_element": {"Y 4d": 0.7, "Sc 3d": 1.73, "Te 5s": 0.004, "Te 5p": 0.066}}, "ground_state": {"method": "r²SCAN+rVV10", "program": "our DFT code", "energy_above_hull_meV_per_atom": 24, "magnetic_order": "none", "kind_of_order_is_decided_in_this_method": false}, "notes_on_the_results": {"notes": ["Part of Y 4d lies far down, among the s bands, which pull its lower mark down to −9.6 eV, and can pull its centre too, which comes out at −3.63 eV, so neither is given as a value.", "Within 1.5 eV of the Fermi level the density of states, per eV and atom and averaged over about 0.1 eV, is highest (2.04) at the upper end of that range. Within 1.5 eV of the Fermi level it is lowest (0.009) at the lower end of that range.", "The remaining notes are on the crystal's structure and ground state.", "The magnetic order is undecided, since the lowest states are too close to rank with confidence."]}, "run_times": {"this_property": ["Our DFT code, r²SCAN+rVV10 single point with density of states (15 atoms, 5×5×5 k-mesh, 10×10×10 k-mesh for the density of states): 28 s on 16 vCPUs (AMD EPYC)."]}}